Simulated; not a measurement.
{"formula": "K2Zn3ScF12", "space_group": "R-3m", "property": "optical response and colour of a metal", "method": {"name": "r²SCAN", "program": "dft", "known_error": "In our tests on 21 metals, its reflectance near 633 nm missed the measured one by 4 percentage points in the median, but by 19 to 28 in copper, TiN and AuAl₂, and in an earlier test by 38 in VN."}, "notes": ["The spectrum is that of independent particles, without local fields or spin–orbit coupling. The free electrons' damping isn't calculated, but taken as 0.1 eV. The transitions between bands are smeared by 0.1 eV, and their lifetimes, which would smooth peaks and dips, are left out.", "A reflectance is a flat surface's at normal incidence, and the colour is that of its mirror reflection in daylight. They and ε are means over polarisations. The film is free-standing and has that mean ε, and the sunlight is AM1.5G. The sphere is far smaller than the wavelength, and a value for a range is a mean over photon energy.", "The lowest plasmon is taken as the first energy at which ε₁ rises through zero with an ε₂ under 2, or under 5 if that zero is sharp. The strongest peak of energy loss can lie far higher."], "caution": "The crystal's structure or ground state is in some doubt; see the notes after the results.", "values": {"unscreened_plasma_energy_of_free_electrons_eV": 1.31, "least_unscreened_plasma_energy_over_polarisations_eV": 0.1, "polarisation_of_plasmon_and_onset": "across c", "lowest_plasmon_eV": 1.26, "interband_onset_eV": null, "width_of_clear_window_above_plasmon_eV": 6.85, "reflectance_percent": {"450 nm": 2, "550 nm": 3, "633 nm": 2, "650 nm": 2}, "permittivity_at_633_nm": {"ε1": 1.6, "ε2": 0.45}, "interband_ε2": {"0.5 eV": 9.7, "0.75 eV": 0.98, "1 eV": 0.11, "1.25 eV": 0.21, "1.5 eV": 0.46, "2 eV": 0.49, "3 eV": 0.14, "5 eV": 0.06}, "colour_CIELAB": {"L*": 20, "a*": -1, "b*": 10, "C*": 10}, "sunlight_absorbed_by_an_opaque_piece_percent": 85, "daylight_through_a_10_nm_film_percent": 95, "width_of_hyperbolic_range_eV": 0.62, "absorption_of_a_small_sphere_in_water_um2_per_um3": {"400 to 700 nm": 3.7, "700 to 1350 nm": 6.5}, "mean_interband_ε2_from_800_to_2500_nm": 1.4}, "structure": {"cell": {"a": 7.203, "c": 18.558}, "sites": [["K", "6c", 0, 0, 0.3921], ["Zn", "9d", 0.5, 0, 0.5], ["Sc", "3a", 0, 0, 0], ["F", "18h", 0.133, 0.867, 0.185], ["F", "18h", 0.1352, 0.8648, 0.9409]], "relaxed_in": "r²SCAN", "starting_structure": "a calculated one from the Alexandria database"}, "ground_state": {"method": "r²SCAN", "program": "dft", "energy_above_hull_meV_per_atom": 45, "magnetic_order": "none"}, "notes_on_the_results": {"notes": ["The free electrons' plasma energy is 1.31 eV (1.6 across c and 0.1 along c). The plasmon is given for light polarised across c, where the crystal conducts best. With the transitions between bands, the lowest plasmon lies at 1.26 eV, where that polarisation's ε₁ rises through zero and ε₂, with the free electrons' part, is 0.39. By axis, the lowest plasmons are: 1.26 eV across c and none under 8 eV along c.", "Up to 8 eV, the mean ε₂ of the transitions between bands has local peaks of 10 at 0.5 eV and 0.63 at 2.1 eV. For light polarised across c, the ε₂ of the transitions between bands is already over 1 at 0.3 eV, the lowest energy that is looked at, so no onset is given. But it falls under 1 higher up. Counting only energies below 5 eV, it stays there longest from 0.78 eV, and that stretch ends at 8.12 eV. It stays under 1 from the plasmon up to 8.12 eV, which is a clear window of 6.85 eV.", "Between 0.5 and 5 eV, a small sphere of it in water absorbs with its most prominent peak at 0.89 eV, where its cross-section for each volume is 104 μm² per μm³ and ε is −3.5 + 0.61i for the polarisation that absorbs most. The sphere's plasmon needs ε₁ near −3.5 and a small ε₂.", "From 0.57 eV to 1.19 eV the crystal is hyperbolic: ε₁ is negative for one polarisation and positive for another, and in both larger in size than ε₂. The loss matters least at 0.88 eV, where ε is −3.7 + 0.64i across c and 2.1 + 0.02i along c. Its lower end is set by the negative ε₁, and just beyond it ε is −12 + 12i across c. Its upper end is set by the negative ε₁, and just beyond it ε is −0.31 + 0.37i across c.", "The remaining notes are on the crystal's structure and ground state.", "The ground state's Fermi level lies about 0.4 eV below a gap of about 5.4 eV, with 1 hole between them for every 18 atoms.", "By the formula's charges, its anions' p bands have holes, which r²SCAN tends to spread too far. A real crystal would probably trap those, on single anions or between two, and so have a gap."]}, "run_times": {"this_property": ["r²SCAN single point with independent-particle optics (18 atoms, 6×6×6 k-mesh, 164 bands, k·p interpolation between the k-points): 90 s on 4 vCPUs (Intel Xeon)."]}}